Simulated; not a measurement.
{"formula": "In7Sb", "space_group": "Fm-3m", "property": "orbital make-up of the electronic states", "method": {"name": "r²SCAN, with Löwdin's projections of the states", "program": "our DFT code", "known_error": "In our tests on 61 crystals, our DFT code and VASP agreed within 0.05 eV on a centre and 1 point on a share nine times in ten, but another choice of orbitals often changes a share by 10 to 60% of itself, and typically moves a centre by 0.1 eV, or by 0.3 for an early metal's d and 0.7 for a metal's p."}, "notes": ["Our DFT code projects the states on free atoms' orbitals, made orthogonal by Löwdin's method, and our own script averages over energy, so counts and shares are approximate.", "A shell's centre is the mean energy of the middle 80% of its filled states, over all its element's atoms, and its marks are the means around their 10% and 90% points. Its count includes its share of the bonds, so a formally empty shell has one too.", "Energies are from the Fermi level, and states are counted down to −17 eV. A shell may have gaps between its marks, so its centre is a mean and needn't be a level. Weight in a distant band can pull a mark far out, and the centre too.", "Densities of states are of both spins, and are converged to about 5%, except beside narrow peaks and in dips. Those at the Fermi level are averaged over about 0.1 eV, so beside a steep edge they take in its tail.", "The rest of the states lies in shells that aren't named, such as most elements' outer s, or in no orbital, as between the atoms.", "These states are calculated without spin–orbit coupling, which would split In 5p and Sb 5p."], "values": {"filled_shells": {"In 5s": {"electrons_per_atom": 1.4, "centre_eV": -4.42, "lower_mark_eV": -8.2, "upper_mark_eV": -1.0}, "In 5p": {"electrons_per_atom": 1.6, "centre_eV": -3.79, "lower_mark_eV": null, "upper_mark_eV": -0.6}, "Sb 5s": {"electrons_per_atom": 1.7, "centre_eV": -8.75, "lower_mark_eV": -10.5, "upper_mark_eV": -3.2}, "Sb 5p": {"electrons_per_atom": 3.2, "centre_eV": -2.8, "lower_mark_eV": -6.6, "upper_mark_eV": -0.6}}, "states_at_the_fermi_level_per_eV_per_atom": null, "mean_states_per_eV_per_atom_in_ranges_from_the_fermi_level": {"−1.5 to 0 eV": 0.44, "−0.3 to 0 eV": null, "0 to 0.3 eV": 0.46, "0 to 1.5 eV": 0.46}, "shares_at_the_fermi_level_percent": {"In 5p": 53, "In 5s": 29, "Sb 5p": 14, "Sb 5s": 1, "the rest": 3}, "states_at_the_fermi_level_per_eV_per_atom_of_its_element": null}, "structure": {"cell": {"a": 9.496}, "sites": [["In", "4a", 0, 0, 0], ["In", "24d", 0, 0.25, 0.25], ["Sb", "4b", 0.5, 0.5, 0.5]], "relaxed_in": "r²SCAN", "starting_structure": "a calculated one from the Alexandria database"}, "ground_state": {"method": "r²SCAN", "program": "our DFT code", "energy_above_hull_meV_per_atom": 110, "magnetic_order": "none"}, "notes_on_the_results": {"notes": ["Part of In 5p lies far down, among the s bands, which pull its lower mark down to −8.5 eV, so that isn't given as a value.", "No value is given for the states at the Fermi level, or for the mean density of states from −0.3 to 0 eV, since the k-mesh may be too coarse for them.", "Within 1.5 eV of the Fermi level the density of states, per eV and atom and averaged over about 0.1 eV, is lowest (0.34) at +1.35 eV."]}, "run_times": {"this_property": ["Our DFT code, r²SCAN single point with density of states (8 atoms, 7×7×7 k-mesh, 12×12×12 k-mesh for the density of states): 24 s on 4 vCPUs (AMD EPYC)."]}}